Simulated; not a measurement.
{"formula": "DyCu2Ge2", "space_group": "I4/mmm", "property": "surface energy and work function", "of": {"face": "(1 0 1)", "terminations": ["Cu, with Ge at 0.49 Å beneath it as cut", "Dy, with Cu at 0.94 Å beneath it as cut"]}, "method": {"name": "r²SCAN on a slab", "program": "our DFT code", "known_error": "In our r²SCAN tests, work functions were 0.2 eV too low on average and up to 0.7 (37 faces of 16 crystals), and five elements' mean surface energies within 21% of measurement; compounds' are untested."}, "notes": ["The surface stress is rough: in our test on one face of a metal, it went from 0.8 to 1.9 N/m with the mesh and the thickness.", "The cut breaks 18.1 Dy–Cu (3.26 Å), 18.1 Dy–Ge (3.10 Å), 9.0 Cu–Cu (2.84 Å) and 9.0 Cu–Ge (2.42 Å) bonds per nm², for the two new faces together.", "The slab's two sides differ, so its energy and stress are their means, and any pair of numbers is in the order of the terminations.", "The slab is bare and stoichiometric. A learned potential (PET-OMat) chose its cut and starting positions, from which r²SCAN relaxed it, with its middle held. A reconstruction may have been missed, and no other thickness was tried.", "The remaining notes are on the crystal's structure and ground state.", "Dy is calculated as trivalent, with its 4f electrons held in the core, so their moment and levels are left out. Its PAW file is pslibrary's, regenerated with an added f projector that was set by agreement with VASP."], "values": {"mean_surface_energy_J_per_m2": 1.51, "work_function_eV": [4.8, 2.57], "mean_tensile_surface_stress_averaged_over_directions_N_per_m": 0.8, "outer_atoms_move_out_from_slab_middle_A": [{"Cu": -0.39}, {"Dy": -0.3}]}, "structure": {"cell": {"a": 4.023, "c": 10.241}, "sites": [["Dy", "2a", 0, 0, 0], ["Cu", "4d", 0, 0.5, 0.25], ["Ge", "4e", 0, 0, 0.3807]], "relaxed_in": "r²SCAN", "starting_structure": "a calculated one from the Materials Project", "slab": {"atoms": 20, "thickness_A": 15.0, "surface_cell": {"a": 4.02, "b": 5.86, "gamma": 110.1}}}, "ground_state": {"method": "r²SCAN", "program": "our DFT code", "energy_above_hull_meV_per_atom": 0, "magnetic_order_without_4f_moments": "none"}, "notes_on_the_results": {"notes": ["Another cut of this face gives 1.42 J/m²."]}, "run_times": {"this_property": ["The learned potential PET-OMat, first guess at the structure, which DFT may not use (5 atoms): 7 s on 4 vCPUs (AMD EPYC).", "The learned potential PET-OMat, screening and relaxations of candidate slabs, 3 runs (at most 112 atoms): from 30 s (1 face) to 2.7 min (13 faces) on 16 vCPUs (AMD EPYC), summing to 3.9 min.", "Our DFT code, r²SCAN relaxation in a fixed cell (30 atoms, 45 k-points, cell with vacuum, 6 steps): 6.1 min on 4 vCPUs (Intel Xeon Platinum 8259CL).", "Our DFT code, r²SCAN single point (30 atoms, 98 k-points, cell with vacuum): 5 s on one H100 GPU.", "Our DFT code, r²SCAN single point (5 atoms, 2,450 k-points): 64 s on 4 vCPUs (Intel Xeon 6975P-C).", "Our DFT code, r²SCAN relaxation in a fixed cell, 4 runs (cell with vacuum): from 17 s (15 atoms, 81 k-points, 4 steps) to 76 s (40 atoms, 36 k-points, 5 steps) on 16 vCPUs (AMD EPYC), summing to 3.1 min.", "Our DFT code, r²SCAN single point, 3 runs: from 44 s (5 atoms, 2,548 k-points) to 66 s (15 atoms, 196 k-points, cell with vacuum) on 4 vCPUs (AMD EPYC), summing to 2.9 min.", "Our DFT code, r²SCAN single point, 5 runs: from 22 s (10 atoms, 1,260 k-points) to 79 s (20 atoms, 196 k-points, cell with vacuum) on 16 vCPUs (AMD EPYC), summing to 4.3 min.", "Together these used 3.7 vCPU-hours and 5 s of an H100.", "These runs were for 5 cuts of its faces together."]}}